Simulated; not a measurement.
{"formula": "CoRh3As4", "space_group": "Pm", "property": "relaxed structure and formation energy", "method": {"name": "r²SCAN", "program": "dft", "known_error": "On magnetic metals in our tests, it missed measured formation enthalpies by 0.08 eV per atom and volumes by 2% on average. Its competing phases and elements may have used any of our builds. Put on one zero, their energies agreed within 0.13 meV per atom in nine of ten, but about one magnetic run in fifty ended in another state."}, "notes": ["A learned potential took the relaxation's first steps, and DFT finished it. No distortion of lower symmetry was looked for, except any that an order of spins or orbitals brings, so the crystal may be unstable against one.", "The hull is built from a list of measured and predicted phases of these elements, in the same method. Most of those were relaxed by a learned potential and then loosely by DFT, which in a few left the potential's cell as it was.", "In our tests the cohesive energies of 22 transition metals missed by 0.4 eV per atom on average, and a compound carries its elements' errors in proportion.", "The states at the Fermi level are averaged over about 0.1 eV.", "A label such as Rh1 counts that element's sites, in the structure's order.", "Our list of phases has no other structure of this formula, so none was compared.", "r²SCAN puts the magnetic metals Cr, Fe and Co too low in energy beside many of their compounds, so one that has been made can seem unstable, most of all where that element is among its competing phases. In our tests, the formation energies of CoSb, Co₂P, Zr₂Co, HfCo₂, FeGe, FeSi and Cr₃Si lay about 0.1 to 0.2 eV per atom above measured ones, but those of Pt's alloys with Cr or Fe (CrPt₃, FePt, FePt₃ and Fe₃Pt) lay about as far below.", "r²SCAN can give a metal moments that are too large, or that the real one lacks, and can choose the wrong order."], "values": {"formation_energy_eV_per_atom": -0.429, "energy_above_hull_meV_per_atom": 57, "cohesive_energy_eV_per_atom": 4.5, "band_gap_eV": 0.0, "states_at_fermi_level_per_eV_per_atom": 0.29, "unenhanced_sommerfeld_coefficient_mJ_per_K2_per_mol_of_atoms": 0.68, "density_g_per_cm3": 9.15, "volume_Å3_per_atom": 15.14, "magnetic_order": "ferromagnetic", "kind_of_order_is_decided_in_this_method": true, "net_moment_μB_per_formula_unit": 1.18, "dimensions_of_bonding": 3, "is_polar": true, "nearest_neighbours_Å": {"Rh–As": 2.37, "Co–As": 2.39}, "neighbours": {"Co": "6 As (1 at 2.39, 2 at 2.42 and 3 at 2.51 Å) and 4 Rh (2 at 2.82 and 2 at 3.03 Å) [CoAs₆ octahedron, angles 74 to 104°]", "Rh1 and Rh2": "6 As at 2.37 to 2.64 Å, 2 Co at 2.82 to 3.03 Å and 2 Rh at 2.83 to 3.03 Å [RhAs₆ octahedron, uneven bonds, angles 70 to 106°]", "Rh3": "6 As at 2.46 to 2.67 Å and 4 Rh (1 at 2.83, 1 at 2.85 and 2 at 3.03 Å) [RhAs₆ octahedron, angles 73 to 105°]", "As1 and As2": "1 Co at 2.39 to 2.51 Å and 5 Rh at 2.43 to 2.59 Å", "As3": "2 Co at 2.42 Å and 4 Rh (1 at 2.46, 2 at 2.58 and 1 at 2.64 Å)", "As4": "4 Rh (1 at 2.37, 2 at 2.47 and 1 at 2.67 Å) and 2 Co at 2.51 Å"}, "shortest_distances_of_other_pairs_Å": {"Co–Co": 3.61}, "lowest_mixture_of_other_formulas": [{"formula": "RhAs2", "space_group": "P2_1/c", "share_of_atoms": 0.625, "formation_energy_eV_per_atom": -0.568, "structure_is_from": "the Materials Project"}, {"formula": "Rh2As", "space_group": "Fm-3m", "share_of_atoms": 0.25, "formation_energy_eV_per_atom": -0.525, "structure_is_from": "the Materials Project"}, {"formula": "Co", "share_of_atoms": 0.125}], "energy_above_that_mixture_meV_per_atom": 57}, "structure": {"cell": {"a": 5.527, "b": 3.605, "c": 6.08, "beta": 89.93}, "sites": [["Co", "1a", 0, 0, 0], ["Rh", "1a", 0.5002, 0, 0.0898], ["Rh", "1b", 0.001, 0.5, 0.5998], ["Rh", "1b", 0.4989, 0.5, 0.4911], ["As", "1a", 0.2972, 0, 0.7152], ["As", "1a", 0.8098, 0, 0.3744], ["As", "1b", 0.1892, 0.5, 0.2006], ["As", "1b", 0.7094, 0.5, 0.8862]], "relaxed_in": "r²SCAN", "before_relaxation": {"source": "a calculated one from the Open Quantum Materials Database", "space_group": "Pm", "cell": {"a": 5.622, "b": 3.603, "c": 6.08, "beta": 90.1}, "sites": [["Co", "1a", 0, 0, 0], ["Rh", "1a", 0.4978, 0, 0.1056], ["Rh", "1b", 0.0026, 0.5, 0.6121], ["Rh", "1b", 0.4996, 0.5, 0.4967], ["As", "1a", 0.3026, 0, 0.7253], ["As", "1a", 0.8132, 0, 0.3823], ["As", "1b", 0.1879, 0.5, 0.2058], ["As", "1b", 0.7102, 0.5, 0.8969]]}}, "notes_on_the_results": {"notes": ["Through its 6 As, Co shares faces with 2 Rh, edges with 2 Co and 4 Rh, and corners with 12 Rh. Through its 6 As, Rh1 shares faces with 2 Co, edges with 6 Rh, and corners with 4 Co and 8 Rh (Rh–As–Rh 120 to 133°). Through its 6 As, Rh2 shares faces with 2 Rh, edges with 4 Co and 2 Rh, and corners with 12 Rh (Rh–As–Rh 120 to 133°). Through its 6 As, Rh3 shares faces with 2 Rh, edges with 6 Rh, and corners with 8 Co and 4 Rh (Rh–As–Rh 129 to 130°).", "The formation energy is relative to ferromagnetic fcc Co (lower in r²SCAN than its usual form), fcc Rh and black As (not its usual form).", "The relaxed crystal is itself among the listed phases, one from OQMD.", "Its electrons could fill whole bands, but these overlap the next by at least 1.42 eV."]}, "run_times": {"relaxation_and_ground_state": ["The learned potential PET-OMat, first guess at the structure, which DFT may not use (8 atoms): 7 s on 4 vCPUs (AMD EPYC).", "r²SCAN single point, 8 runs (8 atoms): from 17 s (72 k-points, spin-polarised) to 34 s (300 k-points, spin-polarised, light settings) on 4 vCPUs (AMD EPYC), summing to 3.6 min.", "r²SCAN single point, 15 runs (spin-polarised): from 11 s (8 atoms, 320 k-points, light settings) to 97 s (32 atoms, 192 k-points) on 16 vCPUs (AMD EPYC), summing to 9.3 min.", "r²SCAN relaxation, 2 runs (spin-polarised): 30 s (8 atoms, 320 k-points, 7 steps) and 66 s (16 atoms, 160 k-points, 6 steps) on 16 vCPUs (AMD EPYC).", "r²SCAN single point with band energies (8 atoms, 768 k-points, bands at 486 k-points, spin-polarised): 60 s on 16 vCPUs (AMD EPYC).", "Together these used 3.4 vCPU-hours."]}}